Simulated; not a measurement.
{"formula": "Cu2MnSiS4", "space_group": "Pmn2_1", "property": "band gap", "method": {"name": "HSE06, without phonons or spin–orbit coupling", "program": "dft", "known_error": "In our tests on 44 magnetic insulators of 3d metals, HSE06 missed the measured gap, mostly an edge of absorption, by 0.7 eV on average, and was usually too wide."}, "notes": ["Whether the gap is direct is judged in the zone of the magnetic cell, which is twice as large as the crystal's primitive cell and folds its bands.", "Excitations within a partly filled d shell can absorb light far below this gap.", "The remaining notes are on the crystal's structure and ground state.", "r²SCAN can choose the wrong magnetic order, or give one to a crystal that really has none."], "structure": {"cell": {"a": 7.491, "b": 6.379, "c": 6.159}, "sites": [["Cu", "4b", 0.2485, 0.1764, 0], ["Mn", "2a", 0, 0.3439, 0.4912], ["Si", "2a", 0, 0.6761, 0.9909], ["S", "2a", 0, 0.3569, 0.8838], ["S", "2a", 0, 0.6904, 0.3389], ["S", "4b", 0.2311, 0.8364, 0.8696]], "relaxed_in": "r²SCAN", "starting_structure": "a calculated one from the Materials Project"}, "values": {"band_gap_eV": 2.88, "gap_type": "indirect, but nearly direct", "least_direct_gap_eV": 2.9}, "ground_state": {"method": "r²SCAN", "program": "dft", "energy_above_hull_meV_per_atom": 0, "band_gap_eV": 1.66, "magnetic_order": "antiferromagnetic"}, "run_times": {"this_property": ["HSE06 single point (32 atoms, 16 k-points, spin-polarised): 5.0 min on 32 vCPUs (AMD EPYC)."]}}